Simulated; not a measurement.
{"formula": "La3IrO7", "space_group": "Cmcm", "property": "relaxed structure and formation energy", "method": {"name": "r²SCAN", "program": "our DFT code", "known_error": "On oxides and halides in our tests, it missed measured formation enthalpies by 0.07 eV per atom and volumes by 1% on average. Its competing phases and elements may have used one too. Put on one zero, their energies agreed within 0.13 meV per atom in nine of ten, but about one magnetic run in fifty ended in another state."}, "notes": ["The values with spin–orbit coupling rest on a further run, with no atom moved and the spins started along c. All the others leave it out. In our tests on six compounds, our DFT code and VASP differed by 0.01 eV per atom on average in the coupling's effect on the formation energy.", "The hull is built from a list of measured and predicted phases of these elements, in the same method. Most of those were relaxed by a learned potential and then loosely by DFT, which in a few left the potential's cell as it was.", "In our tests the cohesive energies of 22 transition metals missed by 0.4 eV per atom on average, and a compound carries its elements' errors in proportion.", "A label such as La1 counts that element's sites, in the structure's order.", "The formation energy is relative to double hcp La, fcc Ir and O₂ molecules.", "Our list of phases has no other structure of this formula, so none was compared.", "Its gap is called direct or indirect in the zone of the magnetic cell, which is twice as large as the crystal's primitive cell and folds its bands.", "Its band edges weren't searched for again with spin–orbit coupling, so its gap with that may be too wide. Its two gaps alone don't show whether spin–orbit coupling has inverted the bands.", "The magnetic orders were compared without spin–orbit coupling, which is strong on Ir, and can change which is lowest.", "r²SCAN can choose the wrong magnetic order, or give one to a crystal that really has none."], "caution": "Some of these results are doubtful; see the notes after them.", "values": {"formation_energy_eV_per_atom": -2.86, "energy_above_hull_meV_per_atom": 0, "cohesive_energy_eV_per_atom": 6.39, "band_gap_eV": 0.26, "gap_is_direct": true, "least_direct_gap_eV": 0.26, "density_g_per_cm3": 7.5, "volume_Å3_per_atom": 14.51, "magnetic_order": "antiferromagnetic", "kind_of_order_is_decided_in_this_method": true, "net_moment_μB_per_formula_unit": 0.0, "formation_energy_with_spin_orbit_eV_per_atom": -2.875, "band_gap_with_spin_orbit_eV": 0.35, "dimensions_of_bonding": 3, "is_polar": false, "nearest_neighbours_Å": {"Ir–O": 1.97, "La–O": 2.32}, "neighbours": {"La1": "8 O (4 at 2.41 and 4 at 2.78 Å) [LaO₈ cube; 2 more O at 3.61 Å]", "La2": "7 O at 2.32 to 2.59 Å [distorted LaO₇ pentagonal bipyramid; 2 more O at 3.33 Å]", "Ir": "6 O (4 at 1.97 and 2 at 2.01 Å) [IrO₆ octahedron, angles 86 to 94°]", "O1": "2 Ir at 2.01 Å (142° apart) and 2 La at 2.59 Å", "O2": "4 La (1 at 2.32, 1 at 2.35 and 2 at 2.41 Å)", "O3": "1 Ir at 1.97 Å and 3 La (1 at 2.47, 1 at 2.56 and 1 at 2.78 Å)"}, "shortest_distances_of_other_pairs_Å": {"La–Ir": 3.42, "La–La": 3.78, "Ir–Ir": 3.8}, "lowest_mixture_of_other_formulas": [{"formula": "La5Ir2O12", "space_group": "C2/m", "share_of_atoms": 0.576, "formation_energy_eV_per_atom": -2.809, "structure_is_from": "Alexandria"}, {"formula": "La6IrO12", "space_group": "R-3", "share_of_atoms": 0.288, "formation_energy_eV_per_atom": -3.132, "structure_is_from": "Alexandria"}, {"formula": "La2IrO6", "space_group": "P2_1/c", "share_of_atoms": 0.136, "formation_energy_eV_per_atom": -2.475, "structure_is_from": "Alexandria"}], "energy_above_that_mixture_meV_per_atom": -3}, "structure": {"cell": {"a": 11.26, "b": 7.448, "c": 7.61}, "sites": [["La", "4a", 0, 0, 0], ["La", "8g", 0.2209, 0.3153, 0.25], ["Ir", "4b", 0, 0.5, 0], ["O", "4c", 0, 0.4112, 0.25], ["O", "8g", 0.13, 0.0309, 0.25], ["O", "16h", 0.1249, 0.3198, 0.5418]], "relaxed_in": "r²SCAN", "before_relaxation": {"source": "a calculated one from the Materials Project", "space_group": "Cmcm", "cell": {"a": 11.241, "b": 7.447, "c": 7.621}, "sites": [["La", "4a", 0, 0, 0], ["La", "8g", 0.2208, 0.3144, 0.25], ["Ir", "4b", 0, 0.5, 0], ["O", "4c", 0, 0.4077, 0.25], ["O", "8g", 0.1299, 0.03, 0.25], ["O", "16h", 0.1257, 0.319, 0.5426]]}}, "notes_on_the_results": {"notes": ["A learned potential took the relaxation's first steps, and DFT finished it. Its relaxation looked for no distortion of lower symmetry, except any that an order of spins or orbitals brings. A separate calculation of its harmonic phonons, in the same method, gave an imaginary mode. That may mean that the crystal would distort at 0 K, but in a metal or a magnet it can also be only an error of that calculation. These values are for the structure as given.", "Through its 8 O, La1 shares edges with 10 La and 2 Ir. Through its 7 O, La2 shares edges with 6 La and 2 Ir, and corners with 3 La and 2 Ir. Through its 6 O, Ir shares edges with 6 La, and corners with 4 La and 2 Ir (Ir–O–Ir 142°).", "The relaxed crystal is itself among the listed phases, one from the Materials Project, and the Materials Project or the COD lists a sample in its space group.", "Without a U, the gap in r²SCAN of a compound with moments on an open d shell can be several times too narrow.", "By the formula's charges, its Ir has four 5d electrons, and in an octahedron spin–orbit coupling usually leaves such an ion with no moment (J = 0). So the real crystal may well have no moments on Ir, and no order of them. In our tests K₂OsBr₆ and Ba₂YIrO₆ kept their moments even with the coupling, though both are really non-magnetic (Warzanowski et al., doi:10.1103/PhysRevB.108.125120, 2023; and Hammerath et al., arXiv:1707.06027, 2017)."]}, "run_times": {"relaxation_and_ground_state": ["Our DFT code, r²SCAN single point, 2 runs (22 atoms): 17 s (96 k-points, light settings) and 27 s (36 k-points, spin-polarised) on 4 vCPUs (AMD EPYC).", "Our DFT code, r²SCAN single point, 16 runs (spin-polarised): from 9 s (22 atoms, 96 k-points, light settings) to 61 s (44 atoms, 160 k-points) on 16 vCPUs (AMD EPYC), summing to 6.2 min.", "Our DFT code, r²SCAN relaxation, 2 runs (spin-polarised): 24 s (44 atoms, 36 k-points, 4 steps) and 33 s (22 atoms, 128 k-points, 8 steps) on 16 vCPUs (AMD EPYC).", "Our DFT code, r²SCAN single point with band energies, 3 runs (44 atoms, 160 k-points, spin-polarised): from 72 s (bands at 17 k-points) to 2.2 min (bands at 65 k-points) on 16 vCPUs, summing to 5.0 min.", "Our DFT code, r²SCAN single point with band energies (44 atoms, 24 k-points, bands at 12 k-points, spin-polarised): 88 s on 4 vCPUs (Intel Xeon Platinum 8488C).", "Our DFT code, r²SCAN+SOC single point with band energies (44 atoms, 24 k-points, bands at 12 k-points): 11 min on 16 vCPUs (AMD EPYC).", "Together these used 6.2 vCPU-hours."]}}